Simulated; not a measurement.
{"formula": "Sr8Ga3N8", "space_group": "C2/m", "property": "electric field gradients and quadrupole couplings", "method": {"name": "r²SCAN", "program": "dft", "known_error": "In our tests on 74 crystals, none a known magnet or with a U, 83 quadrupole couplings lay typically 10% from the measured ones, but small ones can be far off, and in four salts with nearly degenerate d orbitals Fe's Mössbauer splittings were mostly 1.6 to 3 times too large."}, "notes": ["The gradients are for atoms at rest. Vzz is the tensor's principal value of largest size. A coupling is the size of eQVzz/h, for the isotope's tabulated quadrupole moment Q (Stone, IAEA, INDC(NDS)-0833, 2021). A site's number counts its element's sites in the structure's order.", "The gradients are those of the magnetic state, whose order, uneven filling of the orbitals or slight distortion can give a site a gradient or an asymmetry that the structure's symmetry forbids. Where it makes a site's atoms differ, the largest is given. An NQR line leaves out the hyperfine field of that order, which would split it.", "The remaining notes are on the crystal's structure and ground state.", "r²SCAN can give a metal moments that are too large, or that the real one lacks, and can choose the wrong order."], "caution": "Some of these results are doubtful; see the notes after them.", "values": {"sites": {"Sr1": {"Vzz_1e21_V_per_m2": 9.36, "asymmetry": 0.84, "isotope": "87Sr", "quadrupole_coupling_size_MHz": 69.0, "highest_NQR_line_MHz": 10.8}, "Sr2": {"Vzz_1e21_V_per_m2": 11.1, "asymmetry": 0.11, "isotope": "87Sr", "quadrupole_coupling_size_MHz": 81.9, "highest_NQR_line_MHz": 13.6}, "Sr3": {"Vzz_1e21_V_per_m2": 10.4, "asymmetry": 0.07, "isotope": "87Sr", "quadrupole_coupling_size_MHz": 77.0, "highest_NQR_line_MHz": 12.8}, "Sr4": {"Vzz_1e21_V_per_m2": 4.16, "asymmetry": 0.17, "isotope": "87Sr", "quadrupole_coupling_size_MHz": 30.7, "highest_NQR_line_MHz": 5.1}, "Ga1": {"Vzz_1e21_V_per_m2": -25.0, "asymmetry": 0.21, "Vzz_axis": "towards a neighbouring N", "isotope": "69Ga", "quadrupole_coupling_size_MHz": 103, "highest_NQR_line_MHz": 52.0}, "Ga2": {"Vzz_1e21_V_per_m2": 19.0, "asymmetry": 0.1, "Vzz_axis": "along b", "isotope": "69Ga", "quadrupole_coupling_size_MHz": 78.5, "highest_NQR_line_MHz": 39.3}, "N1": {"Vzz_1e21_V_per_m2": 4.95, "asymmetry": 0.3, "isotope": "14N", "quadrupole_coupling_size_MHz": 2.45, "highest_NQR_line_MHz": 2.02}, "N2": {"Vzz_1e21_V_per_m2": 3.81, "asymmetry": 0.5, "isotope": "14N", "quadrupole_coupling_size_MHz": 1.88, "highest_NQR_line_MHz": 1.65}, "N3": {"Vzz_1e21_V_per_m2": -3.89, "asymmetry": 0.95, "isotope": "14N", "quadrupole_coupling_size_MHz": 1.92, "highest_NQR_line_MHz": 1.9}, "N4": {"Vzz_1e21_V_per_m2": 3.81, "asymmetry": 0.92, "isotope": "14N", "quadrupole_coupling_size_MHz": 1.88, "highest_NQR_line_MHz": 1.85}}}, "structure": {"cell": {"a": 18.931, "b": 5.345, "c": 7.645, "beta": 106.79}, "sites": [["Sr", "4i", 0.097, 0, 0.4504], ["Sr", "4i", 0.1748, 0, 0.9849], ["Sr", "4i", 0.3045, 0, 0.6876], ["Sr", "4i", 0.4646, 0, 0.2459], ["Ga", "2a", 0, 0, 0], ["Ga", "4i", 0.3108, 0, 0.2975], ["N", "4i", 0.027, 0, 0.7921], ["N", "4i", 0.2146, 0, 0.3347], ["N", "4i", 0.3205, 0, 0.0586], ["N", "4i", 0.3976, 0, 0.5015]], "relaxed_in": "r²SCAN", "starting_structure": "a calculated one from the Alexandria database"}, "ground_state": {"method": "r²SCAN", "program": "dft", "energy_above_hull_meV_per_atom": 40, "magnetic_order": "ferromagnetic", "kind_of_order_is_decided_in_this_method": false}, "notes_on_the_results": {"notes": ["By Löwdin's projections, Ga1's p orbital along the axis of Vzz holds 0.56 electrons, and the two across it 0.58 each on average; Ga2's p orbital along the axis of Vzz holds 0.56 electrons, and the two across it 0.57 each on average. These counts move charge from anions to cations, so they compare only between sites with like neighbours, and to about 0.03 electron. In our tests an imbalance of under 0.2 electron followed the gradient poorly.", "At Sr1, Sr2, Sr3, Sr4, N1, N2, N3 and N4, a coarser mesh of k-points may change the gradient by up to a quarter, or by 0.04 × 10²¹ V/m² where it is small.", "Where the asymmetry is near 1, Vzz's sign and axis say little.", "The remaining notes are on the crystal's structure and ground state.", "The magnetic order is undecided, since no order with opposed spins was tried."]}, "run_times": {"this_property": ["r²SCAN single point with electric field gradients, 2 runs (19 atoms, spin-polarised): 60 s (576 k-points) and 83 s (240 k-points) on 16 vCPUs (AMD EPYC).", "r²SCAN single point (19 atoms, 240 k-points, spin-polarised): 70 s on 16 vCPUs (AMD EPYC).", "Together these used 57 vCPU-minutes."]}}